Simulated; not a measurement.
{"series": "Capture at the levels of N_O–N_O in monoclinic HfO₂", "what_changes": "the charge", "about": "These values are gathered from the members' own records, and the series may have further members that aren't given here. A pair of members is compared in the methods that have both. The methods disagree on it if two put it in opposite orders, each by more than any stated margin, and it's otherwise too close to tell if one is within that margin. Signs are counted likewise. A percentage is null where the mean size is within the margin. Agreement between methods doesn't show that they're right.", "quantities": [{"quantity": "the level above the valence band, in eV", "methods_and_checks": ["DFT, in supercells of 120 to 224 sites, with the screened hybrid HSE06, r²SCAN with 1/ε∞ of exact exchange (DD-r²SCAN), the middle-range hybrid HISS and plain r²SCAN. Each has its own band edges and its own curves, along the line between the two charges' minima. A small v is a vacancy. HSE06's levels passed their lab check, missing 55 measured ones, mostly in Si, Ge and GaN, by 0.13 eV on average (10% of the gap), while HISS's and r²SCAN's failed it. HSE06's differences within a host missed by 0.14 eV, nearly their own mean size, its only three in oxides were about 0.4 eV too shallow, and no gate oxide or silicon nitride was checked."], "members": [{"member": "(+2/+1)", "note": "It lies on site 2 of O's 2 kinds (3 Hf at a mean 2.08 Å in the crystal) and site 2 of O's 2 kinds (3 Hf at a mean 2.08 Å in the crystal). Its own record has further notes.", "HSE06": 2.52, "DD-r²SCAN": 3.01, "HISS": 3.09, "r²SCAN": 1.79}, {"member": "(+1/0)", "note": "It lies on site 2 of O's 2 kinds (3 Hf at a mean 2.08 Å in the crystal) and site 2 of O's 2 kinds (3 Hf at a mean 2.08 Å in the crystal). 0 is never the stable charge. Its own record has further notes. In N_O–N_O(0), N has left its site.", "HSE06": 2.97, "DD-r²SCAN": 3.46, "HISS": 3.63, "r²SCAN": 2.17}, {"member": "(-1/-2)", "note": "It lies on site 1 of O's 2 kinds (4 Hf at a mean 2.20 Å in the crystal) and site 1 of O's 2 kinds (4 Hf at a mean 2.20 Å in the crystal). -1 is never the stable charge. Its own record has further notes.", "HSE06": 2.01, "DD-r²SCAN": 2.47, "HISS": 2.54}]}, {"quantity": "the mean of the two charges' relaxation energies, in eV", "methods_and_checks": ["DFT, in supercells of 120 to 224 sites, with the screened hybrid HSE06, r²SCAN with 1/ε∞ of exact exchange (DD-r²SCAN), the middle-range hybrid HISS and plain r²SCAN. Each has its own band edges and its own curves, along the line between the two charges' minima. A small v is a vacancy. These missed their lab check: 20 in HSE06, mostly in GaN, were too large by 0.17 eV on average (53% of their mean), as an offset and not a factor, though changes within a host were good to 28%."], "members": [{"member": "(+2/+1)", "note": "It lies on site 2 of O's 2 kinds (3 Hf at a mean 2.08 Å in the crystal) and site 2 of O's 2 kinds (3 Hf at a mean 2.08 Å in the crystal). Its own record has further notes.", "HSE06": 1.26, "HISS": 1.37, "r²SCAN": 1.16}, {"member": "(+1/0)", "note": "It lies on site 2 of O's 2 kinds (3 Hf at a mean 2.08 Å in the crystal) and site 2 of O's 2 kinds (3 Hf at a mean 2.08 Å in the crystal). 0 is never the stable charge. Its own record has further notes. In N_O–N_O(0), N has left its site.", "HSE06": 1.37, "DD-r²SCAN": 1.41, "HISS": 1.44, "r²SCAN": 1.29}, {"member": "(-1/-2)", "note": "It lies on site 1 of O's 2 kinds (4 Hf at a mean 2.20 Å in the crystal) and site 1 of O's 2 kinds (4 Hf at a mean 2.20 Å in the crystal). -1 is never the stable charge. Its own record has further notes.", "HSE06": 1.08, "DD-r²SCAN": 1.12, "HISS": 1.19, "r²SCAN": 0.94}]}, {"quantity": "the classical barrier to capturing an electron, in eV, where the level is in the gap and the curves give one under 2.5", "methods_and_checks": ["DFT, in supercells of 120 to 224 sites, with the screened hybrid HSE06, r²SCAN with 1/ε∞ of exact exchange (DD-r²SCAN), the middle-range hybrid HISS and plain r²SCAN. Each has its own band edges and its own curves, along the line between the two charges' minima. A small v is a vacancy. These missed their lab check: half of 16 in HSE06 were 0.12 to 2.3 eV where the measured activation energy is under 0.09, so a high one doesn't show that the real capture is slow."], "members": [{"member": "(+2/+1)", "note": "It lies on site 2 of O's 2 kinds (3 Hf at a mean 2.08 Å in the crystal) and site 2 of O's 2 kinds (3 Hf at a mean 2.08 Å in the crystal). Its own record has further notes."}, {"member": "(+1/0)", "note": "It lies on site 2 of O's 2 kinds (3 Hf at a mean 2.08 Å in the crystal) and site 2 of O's 2 kinds (3 Hf at a mean 2.08 Å in the crystal). 0 is never the stable charge. Its own record has further notes. In N_O–N_O(0), N has left its site."}, {"member": "(-1/-2)", "note": "It lies on site 1 of O's 2 kinds (4 Hf at a mean 2.20 Å in the crystal) and site 1 of O's 2 kinds (4 Hf at a mean 2.20 Å in the crystal). -1 is never the stable charge. Its own record has further notes."}]}, {"quantity": "the classical barrier to capturing a hole, in eV, where the level is in the gap and the curves give one under 2.5", "methods_and_checks": ["DFT, in supercells of 120 to 224 sites, with the screened hybrid HSE06, r²SCAN with 1/ε∞ of exact exchange (DD-r²SCAN), the middle-range hybrid HISS and plain r²SCAN. Each has its own band edges and its own curves, along the line between the two charges' minima. A small v is a vacancy. These missed their lab check: half of 16 in HSE06 were 0.12 to 2.3 eV where the measured activation energy is under 0.09, so a high one doesn't show that the real capture is slow."], "members": [{"member": "(+2/+1)", "note": "It lies on site 2 of O's 2 kinds (3 Hf at a mean 2.08 Å in the crystal) and site 2 of O's 2 kinds (3 Hf at a mean 2.08 Å in the crystal). Its own record has further notes.", "r²SCAN": 0.09}, {"member": "(+1/0)", "note": "It lies on site 2 of O's 2 kinds (3 Hf at a mean 2.08 Å in the crystal) and site 2 of O's 2 kinds (3 Hf at a mean 2.08 Å in the crystal). 0 is never the stable charge. Its own record has further notes. In N_O–N_O(0), N has left its site. HSE06's, DD-r²SCAN's, HISS's and r²SCAN's rest on an extended curve."}, {"member": "(-1/-2)", "note": "It lies on site 1 of O's 2 kinds (4 Hf at a mean 2.20 Å in the crystal) and site 1 of O's 2 kinds (4 Hf at a mean 2.20 Å in the crystal). -1 is never the stable charge. Its own record has further notes. HSE06's, DD-r²SCAN's, HISS's and r²SCAN's rest on an extended curve."}]}]}